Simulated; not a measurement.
{"material": "amorphous SiO₂/largely crystalline HfO₂ with an oxide layer of 50% Ba and 50% Nd", "family": "dipole layers between amorphous silica and largely crystalline hafnia", "design": {"dopant": "Ba", "codopant": "Nd", "share": 50}, "added_cations_1e14_per_cm2": {"Ba": 3.63, "Nd": 3.63}, "method": "Learned potentials made this structure. NEP89 quenched the two films, and PET-MAD relaxed them, and then, with every mass set to 25 u, melted the middle of the stack at 5000 K, held it at 3200 K for 4.5 ps, cooled it to 1400 K in 9 ps and then to 100 K, and relaxed it. r²SCAN in our DFT code at 500 eV (PAW, Γ point, dipole correction) then relaxed it for up to 12 steps, towards 0.12 eV/Å. Atoms tagged 0 stayed where the potentials put them, and those tagged 2 moved as one body. The undoped stacks' and crystalline oxides' values were calculated beforehand in our DFT code, with the same PAW files. A threshold shift is the vacuum step of a blank, which is the same stack with a layer of HfO₂, less this stack's. The learned potential is poor for open 4f shells, so it melted La in place of Nd, and only the DFT relaxation tells the two apart. There Nd is trivalent, with its 4f electrons held in the core, so their levels are left out of the gap.", "check_against_measurements": "This method missed its check: for six elements, differences between mean shifts were 0.32 V off, where 0.25 was allowed and predicting no change gives 0.44. That supports a large change's direction, and not its size. The other quantities are unchecked. No measured shift was compared for Ba. No measured shift was compared for Nd.", "limits": "There is no silicon channel, gate metal or fixed charge, and the layer was put at the interface by hand. The potentials have no explicit long-range electrostatics. PET-MAD's energies favour large dipoles more than r²SCAN's do, so it probably exaggerates differences between layers. The slab's free faces can set its gap. The melt's height is fixed by an assumed volume for each oxide, which the added thickness mostly repeats.", "note": "This is one small glass. Its step scatters from glass to glass by 0.6 to 1.2 V, depending on the layer, so only the mean of many is a prediction. A state's shares are as our DFT code divides it among the atoms, and another division would give other shares.", "caution": "Some of these results are doubtful; see the notes after them.", "zero_of_the_shifts": "The blank only adds HfO₂ to HfO₂, which should shift nothing, yet its vacuum step lies 0.26 ± 0.05 V from that of the stack with no layer, for an unknown cause. So the zero of these shifts is unsure by about that much, and those from the blank were mostly more negative than the measured ones.", "threshold_shift_of_all_cells_V": {"mean": -1.04, "standard_error": 0.076, "cells": 128, "mean_from_the_stack_with_no_layer": -0.775}, "r2SCAN": {"vacuum_step_hafnia_less_silica_eV": 0.662, "slab_gap_eV": 3.488, "highest_filled_state_shares": {"O": 0.95, "Si": 0.0, "Hf": 0.04, "Ba": 0.0, "Nd": 0.0}, "lowest_empty_state_shares": {"O": 0.69, "Si": 0.25, "Hf": 0.0, "Ba": 0.05, "Nd": 0.0}, "threshold_shift_V": -1.578, "largest_force_left_eV_per_angstrom": 0.1, "dopants": {"Ba": {"effective_coordination_number": 4.74, "oxygen_bond_angstrom": 2.68, "share_of_its_oxygens_on_Si": 0.87, "share_of_its_oxygens_on_Hf": 0.2}, "Nd": {"effective_coordination_number": 5.5, "oxygen_bond_angstrom": 2.407, "share_of_its_oxygens_on_Si": 0.53, "share_of_its_oxygens_on_Hf": 0.63}}, "Si_O_Si_bridges": 41, "oxygens_on_one_Si": 14, "O_O_bonds": 0}, "structure_from_the_learned_potentials": {"cell_angstrom": [10.5, 10.5, 30.0], "elements": "O O O O O O O O O O Si O O Si O Si O Si Si Si O O Si O Si Si O O O O O O O O O Si Si Si Si O O O O Si Si Si Si O O O O O O Si O Si Si Si O Si Si O O O Si O O O O O O O O O Hf O O Hf O O O O Hf Hf O Hf Hf O O O O O O O Hf Hf Hf O O O Hf O O O O Hf O O O O O Hf Hf O O O O Hf O O O Hf Hf O O Hf Hf O O O Hf O Hf O O Hf Hf O Hf O Hf O O O Ba O O O O O O Ba Nd O Ba O Nd Nd Ba O Nd O", "tags": "111111010110011001101100110001111110100000001100101011010100010101000000212212122222111121121111122112211112221212222211212122112222211111212211111111111111111111", "positions_angstrom": [[3.43, 9.63, 14.426], [2.309, 7.861, 12.024], [8.6, 9.705, 10.507], [0.442, 0.724, 10.675], [8.397, 9.626, 15.281], [5.983, 9.011, 14.908], [4.453, 9.65, 6.986], [7.346, 9.118, 12.702], [8.537, 1.467, 6.537], [9.406, 5.755, 11.544], [3.494, 6.855, 12.219], [7.376, 3.233, 5.224], [0.946, 4.693, 7.226], [3.342, 4.438, 14.049], [6.003, 0.072, 10.826], [6.876, 3.673, 9.148], [5.668, 2.308, 6.749], [7.228, 9.894, 14.17], [0.525, 2.466, 10.414], [7.638, 4.477, 6.265], [7.492, 4.687, 10.231], [6.959, 2.118, 9.619], [7.037, 1.801, 6.009], [3.736, 7.984, 9.045], [7.116, 9.38, 11.128], [9.968, 10.18, 9.769], [4.227, 7.091, 6.638], [0.634, 2.072, 6.817], [2.06, 8.692, 7.119], [9.52, 5.572, 17.219], [1.096, 2.827, 11.887], [4.463, 6.412, 10.957], [0.117, 3.477, 14.449], [9.724, 3.413, 10.158], [3.066, 5.368, 12.74], [10.15, 5.696, 7.25], [8.01, 5.504, 16.516], [1.544, 3.213, 7.555], [5.978, 0.838, 9.396], [6.539, 0.26, 5.632], [0.088, 8.867, 8.952], [5.784, 6.479, 8.615], [7.687, 3.846, 7.763], [4.573, 2.698, 7.875], [2.68, 6.608, 16.091], [5.07, 7.31, 9.778], [0.469, 8.68, 7.37], [9.09, 5.178, 6.124], [6.325, 8.126, 10.457], [5.279, 3.87, 8.79], [2.406, 5.215, 15.171], [10.352, 9.984, 6.594], [7.024, 0.958, 14.031], [1.084, 2.543, 13.556], [9.738, 0.863, 8.724], [4.468, 8.455, 14.582], [5.798, 6.813, 7.007], [9.16, 4.982, 10.192], [4.536, 1.378, 8.831], [9.944, 0.983, 7.124], [3.575, 8.362, 7.456], [4.087, 7.387, 15.751], [6.461, 5.6, 6.178], [1.087, 5.0, 19.083], [6.073, 9.755, 6.849], [4.849, 4.366, 14.551], [9.519, 5.755, 8.743], [6.605, 8.215, 6.697], [3.15, 3.108, 7.214], [6.627, 10.364, 8.265], [1.504, 2.949, 9.143], [10.481, 7.232, 6.852], [4.706, 1.35, 22.958], [8.232, 7.675, 18.987], [1.204, 8.071, 24.348], [1.202, 9.325, 22.765], [8.26, 10.259, 19.046], [6.453, 5.486, 23.248], [10.114, 1.562, 17.184], [1.206, 6.599, 22.96], [6.452, 4.112, 24.718], [8.2, 9.327, 22.765], [9.954, 5.488, 23.248], [4.706, 2.819, 24.35], [0.993, 0.975, 13.844], [1.183, 3.777, 20.691], [9.954, 1.216, 19.309], [10.015, 5.207, 21.099], [8.204, 6.602, 22.958], [8.149, 5.152, 19.349], [1.14, 2.413, 19.139], [1.207, 4.074, 22.768], [2.954, 7.97, 20.866], [6.473, 10.454, 21.038], [2.961, 6.472, 19.432], [1.232, 9.08, 20.557], [3.015, 1.315, 19.219], [2.956, 1.672, 24.776], [2.954, 4.113, 24.726], [1.302, 10.395, 18.959], [8.209, 3.712, 20.695], [9.949, 1.673, 24.775], [2.956, 6.923, 24.776], [6.379, 5.21, 21.156], [9.948, 2.639, 20.889], [6.479, 6.418, 19.451], [4.902, 2.456, 18.987], [6.453, 9.363, 24.723], [8.204, 1.355, 22.95], [4.704, 6.602, 22.956], [2.94, 10.498, 21.05], [9.952, 0.237, 23.249], [4.789, 3.766, 20.686], [6.453, 6.921, 24.775], [9.954, 6.923, 24.774], [4.71, 9.326, 22.763], [4.701, 4.074, 22.767], [2.954, 0.237, 23.248], [9.978, 7.897, 20.799], [1.229, 7.545, 19.052], [1.203, 1.35, 22.965], [4.685, 9.09, 20.609], [4.706, 8.071, 24.348], [9.992, 10.445, 21.026], [2.954, 9.364, 24.717], [8.204, 2.821, 24.344], [6.5, 1.158, 19.33], [3.021, 2.692, 20.731], [8.204, 4.079, 22.762], [6.458, 1.67, 24.773], [8.203, 8.072, 24.349], [9.952, 4.115, 24.719], [6.456, 0.234, 23.247], [2.947, 5.217, 21.056], [2.932, 2.314, 17.281], [9.935, 6.356, 19.338], [8.272, 9.014, 20.654], [8.187, 6.038, 14.974], [1.204, 2.823, 24.352], [4.659, 10.416, 19.07], [2.955, 5.485, 23.253], [9.949, 9.364, 24.72], [6.492, 7.943, 20.83], [4.712, 7.599, 19.086], [0.081, 6.214, 13.819], [1.424, 7.527, 15.822], [6.663, 0.795, 17.259], [2.668, 2.985, 13.861], [6.809, 6.391, 17.272], [7.323, 3.99, 16.45], [2.993, 5.795, 17.446], [1.318, 10.111, 16.104], [7.181, 8.944, 17.184], [6.474, 2.638, 20.915], [2.696, 10.422, 12.188], [4.655, 7.493, 13.236], [4.856, 3.866, 17.052], [0.968, 3.61, 17.05], [6.756, 5.513, 13.031], [4.844, 5.047, 19.11], [8.165, 1.868, 15.917], [8.209, 2.339, 19.084]]}, "structure_after_r2SCAN": {"cell_angstrom": [10.5, 10.5, 30.0], "elements": "O O O O O O O O O O Si O O Si O Si O Si Si Si O O Si O Si Si O O O O O O O O O Si Si Si Si O O O O Si Si Si Si O O O O O O Si O Si Si Si O Si Si O O O Si O O O O O O O O O Hf O O Hf O O O O Hf Hf O Hf Hf O O O O O O O Hf Hf Hf O O O Hf O O O O Hf O O O O O Hf Hf O O O O Hf O O O Hf Hf O O Hf Hf O O O Hf O Hf O O Hf Hf O Hf O Hf O O O Ba O O O O O O Ba Nd O Ba O Nd Nd Ba O Nd O", "tags": "111111010110011001101100110001111110100000001100101011010100010101000000212212122222111121121111122112211112221212222211212122112222211111212211111111111111111111", "positions_angstrom": [[3.646, 9.534, 14.35], [2.343, 7.62, 12.105], [8.594, 9.715, 10.461], [0.471, 0.706, 10.655], [8.69, 9.308, 15.172], [6.2, 8.946, 14.863], [4.453, 9.65, 6.986], [7.436, 8.995, 12.64], [8.537, 1.467, 6.537], [9.454, 5.737, 11.528], [3.623, 6.718, 12.211], [7.376, 3.233, 5.224], [0.946, 4.693, 7.226], [3.592, 4.199, 13.988], [6.02, 0.068, 10.826], [6.876, 3.673, 9.148], [5.668, 2.308, 6.749], [7.512, 9.743, 14.137], [0.545, 2.448, 10.42], [7.638, 4.477, 6.265], [7.517, 4.678, 10.214], [6.958, 2.117, 9.609], [7.037, 1.801, 6.009], [3.736, 7.984, 9.045], [7.134, 9.363, 11.112], [9.977, 10.184, 9.772], [4.227, 7.091, 6.638], [0.634, 2.072, 6.817], [2.06, 8.692, 7.119], [9.959, 5.349, 16.895], [1.131, 2.812, 11.872], [4.477, 6.332, 10.864], [0.348, 3.216, 14.488], [9.737, 3.389, 10.153], [3.372, 5.201, 12.725], [10.15, 5.696, 7.25], [8.412, 5.318, 16.307], [1.544, 3.213, 7.555], [5.978, 0.838, 9.396], [6.539, 0.26, 5.632], [0.088, 8.867, 8.952], [5.784, 6.479, 8.615], [7.687, 3.846, 7.763], [4.573, 2.698, 7.875], [3.014, 6.389, 15.96], [5.072, 7.306, 9.768], [0.469, 8.68, 7.37], [9.09, 5.178, 6.124], [6.313, 8.143, 10.414], [5.279, 3.87, 8.79], [2.648, 4.962, 15.11], [10.352, 9.984, 6.594], [7.492, 0.816, 13.97], [1.27, 2.356, 13.491], [9.738, 0.863, 8.724], [4.711, 8.378, 14.461], [5.798, 6.813, 7.007], [9.188, 4.963, 10.191], [4.536, 1.378, 8.831], [9.944, 0.983, 7.124], [3.575, 8.362, 7.456], [4.377, 7.18, 15.503], [6.461, 5.6, 6.178], [1.514, 4.809, 18.804], [6.073, 9.755, 6.849], [5.1, 4.123, 14.471], [9.519, 5.755, 8.743], [6.605, 8.215, 6.697], [3.15, 3.108, 7.214], [6.627, 10.364, 8.265], [1.504, 2.949, 9.143], [10.481, 7.232, 6.852], [5.265, 1.217, 22.726], [8.762, 7.557, 18.731], [1.762, 7.938, 24.116], [1.76, 9.192, 22.532], [8.767, 10.126, 18.816], [7.011, 5.353, 23.015], [10.592, 1.403, 16.996], [1.765, 6.466, 22.728], [7.011, 3.978, 24.485], [8.758, 9.194, 22.533], [10.512, 5.355, 23.015], [5.264, 2.686, 24.117], [1.179, 0.775, 13.668], [1.707, 3.648, 20.458], [10.47, 1.077, 19.121], [10.562, 5.085, 20.87], [8.762, 6.469, 22.725], [8.707, 5.031, 19.119], [1.67, 2.233, 18.948], [1.765, 3.94, 22.536], [3.542, 7.845, 20.648], [7.026, 10.325, 20.817], [3.58, 6.367, 19.225], [1.796, 8.932, 20.329], [3.549, 1.199, 18.997], [3.514, 1.538, 24.543], [3.512, 3.979, 24.494], [1.843, 10.232, 18.726], [8.748, 3.592, 20.475], [10.507, 1.54, 24.543], [3.514, 6.79, 24.543], [6.942, 5.067, 20.923], [10.478, 2.506, 20.682], [7.04, 6.279, 19.238], [5.424, 2.334, 18.779], [7.012, 9.23, 24.491], [8.762, 1.222, 22.717], [5.262, 6.468, 22.724], [3.495, 10.372, 20.801], [10.51, 0.104, 23.016], [5.325, 3.636, 20.47], [7.011, 6.787, 24.542], [10.512, 6.79, 24.541], [5.268, 9.193, 22.53], [5.259, 3.941, 22.534], [3.512, 0.104, 23.015], [10.528, 7.754, 20.542], [1.817, 7.385, 18.846], [1.761, 1.216, 22.732], [5.257, 8.98, 20.392], [5.264, 7.938, 24.115], [10.539, 10.294, 20.792], [3.512, 9.231, 24.484], [8.762, 2.688, 24.112], [7.035, 1.054, 19.129], [3.556, 2.568, 20.505], [8.762, 3.946, 22.53], [7.017, 1.537, 24.54], [8.761, 7.938, 24.116], [10.51, 3.981, 24.487], [7.014, 0.101, 23.015], [3.473, 5.088, 20.809], [3.437, 2.251, 17.074], [10.477, 6.22, 19.104], [8.825, 8.876, 20.425], [8.477, 5.821, 14.75], [1.762, 2.689, 24.12], [5.236, 10.285, 18.843], [3.513, 5.351, 23.02], [10.507, 9.231, 24.488], [7.052, 7.807, 20.61], [5.301, 7.521, 18.827], [0.327, 6.016, 13.813], [1.741, 7.296, 15.752], [7.15, 0.682, 17.069], [2.87, 2.784, 13.709], [7.272, 6.256, 17.073], [7.695, 3.812, 16.291], [3.516, 5.611, 17.273], [1.605, 9.89, 16.028], [7.51, 8.832, 17.101], [7.012, 2.511, 20.699], [2.792, 10.179, 12.106], [4.836, 7.512, 13.04], [5.291, 3.743, 16.89], [1.398, 3.408, 16.887], [6.908, 5.553, 12.94], [5.376, 4.95, 18.912], [8.633, 1.767, 15.801], [8.748, 2.224, 18.866]]}, "notes_on_the_results": {"known_limit": "Where our DFT code holds a lanthanide's 4f shell in the core, it uses pslibrary's PAW files with an added f projector. That projector was set by agreement with VASP, so a repeat in VASP isn't wholly independent. "}, "run_times": ["melt and quench of 2 cells with the learned potential PET-MAD, 64 runs (162 atoms): 2,136 to 4,537 s each on 4 vCPUs (AMD EPYC, Intel Xeon).", "r²SCAN relaxation in our DFT code, 128 runs (162 atoms): 134 to 1,223 s each on 16 vCPUs (AMD EPYC, Intel Xeon).", "HSE06 single point in our DFT code, 4 runs (162 atoms): 414 to 756 s each on 16 vCPUs (AMD EPYC, Intel Xeon)."]}